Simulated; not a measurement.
{"formula": "TiOBr", "space_group": "Pmmn", "property": "relaxed structure and ground state", "method": {"name": "optB88-vdW", "program": "VASP 6.6.1", "in_general": "The crystal is relaxed with density functional theory in VASP, a plane-wave PAW code, using optB88-vdW, a nonlocal van der Waals functional, with spin. DFT starts from a learned potential's guess (PET-MAD or PET-OMat) where that lies near the starting structure, and from the starting structure too where the guess goes far. A few collinear magnetic orders are tried wherever a moment survives, and the relaxation keeps the starting symmetry unless such an order lowers it. All this is at 0 K, for perfectly ordered crystals, without zero-point energy, spin–orbit coupling or a Hubbard U. VASP gives the energies, forces and stresses, and our own optimiser moves the atoms and the cell, with the stress corrected for the finite cutoff."}, "values": {"volume_Å3_per_atom": 18.14, "density_g_per_cm3": 4.39, "formation_energy_eV_per_atom": -2.311, "band_gap_eV": 0.0, "magnetic_order": "none"}, "structure": {"origin_choice": 2, "cell": {"a": 3.377, "b": 4.031, "c": 7.993}, "sites": [["Ti", "2a", 0.25, 0.25, 0.0793], ["O", "2b", 0.25, 0.75, 0.069], ["Br", "2b", 0.25, 0.75, 0.6748]], "relaxed_in": "optB88-vdW", "starting_structure": "a measured one from the Crystallography Open Database", "before_relaxation": {"space_group": "Pmmn", "origin_choice": 2, "cell": {"a": 3.487, "b": 3.787, "c": 8.529}, "sites": [["Ti", "2a", 0.25, 0.25, 0.1108], ["O", "2b", 0.25, 0.75, 0.055], ["Br", "2b", 0.25, 0.75, 0.672]]}}, "measured": ["Measured at an unlisted temperature: a = 3.487 Å, b = 3.787 Å and c = 8.529 Å (Zeitschrift für anorganische und allgemeine Chemie 387, 137, 1972; COD 1523160). The relaxed volume is 3.4% smaller. In the measured cell, the relaxed fractional coordinates put every atom within 0.27 Å of its measured place."], "notes_on_the_results": {"notes": ["Relaxed TiOBr: space group Pmmn, 6 atoms in the primitive cell, 18.14 Å³ per atom, 4.39 g/cm³", "Neighbours: Ti has 4 O (2 at 2.02 and 2 at 2.06 Å) and 2 Br at 2.59 Å [TiO₄Br₂ octahedron, angles 81 to 110°]. O has 4 Ti (2 at 2.02 and 2 at 2.06 Å). Br has 2 Ti at 2.59 Å (81° apart). The shortest Ti–Ti distance is 2.92 Å.", "The strongest bonds, judged by their lengths, form layers, and the shortest contact between those is Br–Br at 3.84 Å.", "DFT ends in this structure both from the starting structure and from a learned potential's guess.", "Formation energy: −2.311 eV per atom, from hcp Ti (space group P6_3/mmc), O₂ molecules and solid Br₂ (space group Cmce).", "Magnetism: no moments. No lower state came from starting with parallel or opposed spins. The first, coarse run had moments, which died in the relaxation.", "Band gap (optB88-vdW): none, so it is a metal. The density of states at the Fermi level, averaged over about 0.1 eV, is 0.65 per eV per atom."]}, "run_times": {"this_calculation": ["VASP, optB88-vdW single point, 10 runs (light settings): from 28 s (6 atoms, 48 k-points, spin-polarised) to 5.0 min (12 atoms, 72 k-points, spin-polarised) on 16 vCPUs, summing to 19 min.", "The learned potential PET-OMat, finite-difference Hessian to precondition DFT's relaxation, 6 runs (6 atoms): 9 to 12 s each on 4 vCPUs, summing to 59 s.", "VASP, optB88-vdW relaxation, 6 runs (6 atoms): from 5.8 min (180 k-points, spin-polarised, 7 steps) to 10 min (168 k-points, spin-polarised, 6 steps) on 16 vCPUs, summing to 46 min.", "VASP, optB88-vdW single point with band energies (6 atoms, 432 k-points, bands at 197 k-points): 5.6 min on 16 vCPUs (AMD EPYC).", "Together these used 19 vCPU-hours."]}}